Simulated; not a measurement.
{"formula": "Cu2MgSiSe3S", "space_group": "Cm", "property": "point defect", "of": {"defect": "Zn on Cu's site"}, "method": {"name": "HSE06 supercell at one k-point, with the atoms held where r²SCAN left them after a search in PBEsol, and corrected for its size", "program": "VASP 6.6.1, with our DFT code for the band gap and the permittivities, and pydefect 0.10.1 for the correction", "known_error": "Twenty donors' levels were 0.13 eV from measured ones on average, but the eight deeper than 0.1 eV were 0.3 off and the worst 1.2."}, "notes": ["Charges from +1 to −1 were calculated, in a supercell of 48 atoms whose images lie 10.3 Å apart. There, at one mean-value k-point, away from Γ, VASP relaxed twelve defect structures with PBEsol, and then, with r²SCAN, the best at each charge that the defect held. A relaxation stops, often at its first step in the second functional, once it is predicted to gain under 4 meV more in the first or 8 meV in the second, and that gain is counted. One that runs out of steps may have up to 50 meV left. The size correction (after Kumagai and Oba) uses a static permittivity of 8.8 to 9.1 by axis.", "Only the nearest neighbours are listed, so longer bonds may be left out.", "A shallow level's depth isn't the hybrid's own, since the model takes its mass and permittivity from the study in r²SCAN.", "The remaining notes are on the crystal's structure and ground state.", "r²SCAN puts Cu's and Ag's filled d levels too high, so such a compound's gap is typically 0.6 to 1.1 eV too narrow, and can close."], "values": {"host_band_gap_eV": 2.22, "stable_charges": [1, 0], "further_charges_may_be_stable": true, "transition_levels": [{"charges": "+1/0", "above_valence_band_eV": 2.19, "below_conduction_band_eV": 0.03, "kind": "shallow donor"}]}, "structure": {"cell": {"a": 7.922, "b": 7.937, "c": 6.629, "beta": 126.18}, "sites": [["Cu", "4b", 0, 0.2359, 0], ["Mg", "2a", 0.4812, 0, 0.4739], ["Si", "2a", 0.9988, 0, 0.4828], ["Se", "2a", 0.6395, 0, 0.2252], ["Se", "4b", 0.1235, 0.2298, 0.7423], ["S", "2a", 0.0955, 0, 0.2384]], "relaxed_in": "r²SCAN", "starting_structure": "a calculated one from the Open Quantum Materials Database"}, "ground_state": {"method": "r²SCAN", "program": "our DFT code", "energy_above_hull_meV_per_atom": 20, "magnetic_order": "none"}, "notes_on_the_results": {"notes": ["VASP then ran HSE06 on four of the defect's structures and on the perfect cell, with the atoms held. Those are the states that were stable in r²SCAN or might become so, and the hybrid hasn't tested any other charge. The valence-band top is the perfect cell's highest level, moved by r²SCAN's step from its k-point to the true top, and the gap of 2.2 eV is HSE06's by our DFT code.", "As the Fermi level rises through the gap, the defect's charge goes from +1 to 0. (+1/0) is shallow: no deeper state of its electron was found, and a hydrogen-like model with a calculated band mass of 0.21 free-electron masses binds it by roughly 0.034 eV. No negative state was found to be stable in the gap (but no starting structure put a second electron into the first one's distortion).", "Counting from the valence-band top, the study from r²SCAN's energies, in the same gap, has (+1/0) at 2.18 eV. That study's energy at a charge of 0 isn't plain r²SCAN's, whose self-interaction tends to spread a carrier. The trapped electron's energy is taken from its orbital, as calculated in the same structure without that carrier. Not all of that study's levels are settled.", "At a charge of +1, it has 1 S at 2.37 Å and 3 Se at 2.46 Å, where Cu had 1 S at 2.27 Å and 3 Se at 2.42 Å."]}, "run_times": {"this_property": ["Our DFT code, r²SCAN single point (8 atoms, 60 k-points): 13 s on 4 vCPUs (AMD EPYC).", "Our DFT code, HSE06 single point with band energies (8 atoms, 100 k-points, bands at 3 k-points): 94 s on 16 vCPUs (AMD EPYC).", "Our DFT code, r²SCAN single point with band energies (8 atoms, 5×5×5 k-mesh, bands at 4 k-points): 16 s on 4 vCPUs (AMD EPYC).", "Our DFT code, r²SCAN DFPT Γ-point phonons, permittivity and Born charges with their ground state (8 atoms, 128 k-points, further k-points of its own for the field's response): 67 s on 16 vCPUs (AMD EPYC).", "pydefect, finite-size charge corrections, 17 runs: 2 to 3 s each on 4 vCPUs, summing to 35 s.", "Its runs, timed or not, include those on the perfect crystal, and the semilocal search for the defect's structures."]}}